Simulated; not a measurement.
{"formula": "As2SeS2", "space_group": "P2_1/c", "property": "band gap under pressure", "method": {"name": "r²SCAN+rVV10, from cells of slightly less and more volume with the shape and atoms relaxed, at 0 K", "program": "dft", "known_error": "In our tests of r²SCAN on nine mostly stiff crystals without moments, the gap's dE/d ln V was on average 1.0 eV from the measured one and its dE/dP 7 meV per GPa, though a soft crystal's error per GPa can be many times that."}, "notes": ["Its molecules, chains or layers are only weakly bound to one another, so the modulus, and any slope per GPa, is rough.", "The remaining notes are on the crystal's structure and ground state.", "The gap in r²SCAN+rVV10 is typically 20 to 30% too narrow, by our tests."], "caution": "The crystal's structure or ground state is in some doubt; see the notes after the results.", "values": {"gap_slope_with_pressure_meV_per_GPa": -90.2, "gap_slope_with_log_volume_eV": 1.45, "least_direct_gap_slope_with_log_volume_eV": 1.56, "hydrostatic_bulk_modulus_GPa": 16.0}, "structure": {"cell": {"a": 4.483, "b": 9.458, "c": 11.921, "beta": 107.48}, "sites": [["As", "4e", 0.053, 0.1288, 0.2785], ["As", "4e", 0.2881, 0.673, 0.9833], ["Se", "4e", 0.1802, 0.0825, 0.6633], ["S", "4e", 0.0602, 0.7044, 0.5987], ["S", "4e", 0.3688, 0.6313, 0.3831]], "relaxed_in": "r²SCAN+rVV10", "starting_structure": "a calculated one from the Alexandria database"}, "ground_state": {"method": "r²SCAN+rVV10", "program": "dft", "energy_above_hull_meV_per_atom": 20, "band_gap_eV": 1.23, "magnetic_order": "none"}, "notes_on_the_results": {"notes": ["With 2% less and more volume (steps of 0.02 in ln V), and the shape and atoms relaxed, the pressure changes by +0.35 and −0.29 GPa, which is a bulk modulus of 16.0 GPa. Each 1% of volume changes a by 0.72%, b by 0.29% and c by −0.02%, and the angles too.", "The r²SCAN+rVV10 gap changes by −27 meV when squeezed and by +31 meV when stretched, so dE/d ln V is 1.45 eV and dE/dP is −90.2 meV per GPa.", "The least direct gap changes by −31 meV when squeezed and by +32 meV when stretched, so its dE/d ln V is 1.56 eV and its dE/dP is −97.6 meV per GPa.", "The remaining notes are on the crystal's structure and ground state.", "The crystal lies 20 meV per atom above another structure of this formula, one from our own calculations in space group P2_1/c too but with its atoms arranged differently."]}, "run_times": {"this_property": ["r²SCAN+rVV10 relaxation in a fixed cell, 7 runs (20 atoms, 84 k-points): from 20 s (1 step) to 48 s (6 steps) on 16 vCPUs (AMD EPYC), summing to 4.3 min.", "r²SCAN+rVV10 single point with band energies, 3 runs (20 atoms, 20 k-points, bands at 28 k-points): 10 to 13 s each on 16 vCPUs (AMD EPYC), summing to 35 s.", "Together these used 78 vCPU-minutes."]}}